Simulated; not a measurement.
{"formula": "ZnIn2S4", "space_group": "P-3m1", "property": "point defect", "of": {"defect": "In vacancy", "site_is_one_of": [["In", "2c", 0, 0, 0.2316], ["In", "2d", "1/3", "2/3", 0.6068]]}, "method": {"name": "r²SCAN+rVV10 supercell at one k-point, searched from several starting structures in PBEsol, corrected for its size, and set against HSE06's band edges", "program": "VASP 6.6.1, with our DFT code for the band edges and the permittivity, and pydefect 0.10.1 for the correction"}, "notes": ["Charges from +1 to −3 were calculated, in a supercell of 98 atoms whose images lie 10.3 Å apart. There, at one mean-value k-point, away from Γ, VASP relaxed 32 defect structures with PBEsol, and then, with r²SCAN+rVV10, the best at each charge that the defect held. A relaxation stops, often at its first step in the second functional, once it is predicted to gain under 4 meV more in the first or 8 meV in the second, and that gain is counted. One that runs out of steps may have up to 50 meV left. The size correction (after Kumagai and Oba) uses a static permittivity taken as 7.8 to 11.6 by axis. In our DFT code's perturbation theory with r²SCAN a polar vibration is too near zero in frequency to fix the permittivity, and that vibration is taken as real and very soft. That functional gives this crystal a direct gap of only 0.55 eV, so the permittivity is a rough one, from a coarse k-mesh that avoids the points of high symmetry.", "Only the nearest neighbours are listed, so longer bonds may be left out."], "caution": "Some of these results are doubtful; see the notes after them.", "values": {"stable_charges": null, "transition_levels": null, "formation_energy_with_fermi_level_at_valence_band_top_eV": null, "formation_energy_with_fermi_level_in_mid_gap_eV": null}, "structure": {"cell": {"a": 3.883, "c": 24.776}, "sites": [["Zn", "2d", "1/3", "2/3", 0.0421], ["In", "2c", 0, 0, 0.2316], ["In", "2d", "1/3", "2/3", 0.6068], ["S", "2d", "1/3", "2/3", 0.1835], ["S", "2d", "1/3", "2/3", 0.4388], ["S", "2d", "1/3", "2/3", 0.703], ["S", "2d", "1/3", "2/3", 0.9384]], "relaxed_in": "r²SCAN+rVV10", "starting_structure": "a calculated one from the Materials Project"}, "ground_state": {"method": "r²SCAN+rVV10", "program": "our DFT code", "energy_above_hull_meV_per_atom": 83, "magnetic_order": "none"}, "notes_on_the_results": {"notes": ["The band edges are HSE06's, by our DFT code, 1.0 eV apart. Aligned by the mean electrostatic potential, HSE06's valence-band top lies 0.37 eV below r²SCAN+rVV10's, and its conduction-band bottom 0.11 eV above r²SCAN+rVV10's, whose gap is 0.52 eV with the supercell's settings. Unless it is said below, a deep level stays put while those edges move, so its depth changes by that edge's shift.", "The defect's levels aren't settled, since at a charge of +1 the whole cell rearranged. Started from the same rearrangement, the perfect supercell falls by 0.52 eV in PBEsol, so at the search's rough settings the crystal itself isn't stable.", "The study goes on without counting those runs of the defect, so none of the numbers below is settled. Started from the distortion around one of the defect's states, the perfect supercell falls by 0.33 eV in PBEsol, and each state's energy may hold a gain of that kind. As the Fermi level rises through the gap, the defect's charge goes from +1 to −3. (+1/−3) isn't settled: at a charge of −2, its hole might trap itself in so polar a crystal, and no distortion that would trap it was calculated. Whatever that state's energy, the charges −1 and −3 cross 0.24 eV above the valence-band top and 0.76 eV below the conduction-band bottom. The charge of +1 may not be stable at all, since the state at a charge of −2 may lie lower.", "At a charge of −3, one Zn atom nearby moves 1.2 Å towards the site, and then has 4 S at 2.31 to 2.36 Å, while 2 other Zn atoms move 1.2 Å towards the site. At a charge of +1, one S atom nearby moves 2.2 Å, and then has 2 S at 2.05 to 2.12 Å.", "Formation energy, not settled: 0.66 eV with the Fermi level in mid-gap (0.16 eV at the valence-band top and −0.07 eV at the conduction-band bottom), under the conditions of growth that favour the defect most, with a chemical potential, counted from the element at 0 K, of −1.93 eV for In, in equilibrium with elemental S and solid In₂S₃ from the Materials Project. Under the conditions that favour it least, it costs 1.56 eV more. Where the energy is below zero, the defect would form until it had moved the Fermi level. These energies put the crystal 74 meV per atom above its competing phases of other formulas, so it is taken as level with them, which narrows the chemical potentials' range or fixes them.", "At a charge of +1 at least one starting structure didn't settle, or rearranged the whole cell, and is left out. It didn't settle on every site, so a lower one may have been missed. At a charge of −1 or above, the vacancy's holes can bond the anions around it in many ways. So further starting structures brought those anions together, or moved one towards the empty site. The most promising new structures, if any, were also relaxed in r²SCAN+rVV10, and count where it finds them clearly lower. A still lower one isn't ruled out.", "These further numbers aren't settled. Another state at a charge of +1 isn't counted, since the whole cell rearranged. If it is counted, then by r²SCAN+rVV10's own states, at +1, 0, −1 and −3, (+1/−3) lies 0.22 eV below the conduction-band bottom. A rearranged cell's energy may include the 0.52 eV that the perfect supercell gains too. The formation energy in mid-gap is then 0.32 eV, under the conditions of growth that favour the defect most. With a calculated band mass of 2.5 free-electron masses, a hydrogen-like model would bind the hole at a charge of −2 by roughly 3 eV, though it doesn't hold for so tight an orbit.", "The remaining notes are on the crystal's structure and ground state.", "The crystal's relaxation moved far from the starting structure.", "The crystal lies 83 meV per atom above another structure of this formula, one from the Materials Project in space group Fd-3m.", "At its size, the gap in r²SCAN+rVV10 is typically 20 to 40% too narrow, by our tests, and can be under half the real one."], "on_the_method": {"known_error": "This sort of defect wasn't checked systematically, but donors' levels deeper than 0.1 eV were 0.4 eV from measured ones on average, and anion vacancies' 0.6 eV; formation energies were 0.5 eV off for Schottky and Frenkel pairs, nearly all in halides, and a like calculation of neutral oxygen vacancies was 0.8 eV off."}}, "run_times": {"this_property": ["Our DFT code, r²SCAN single point, 2 runs (14 atoms): 8 s (36 k-points) and 12 s (144 k-points) on 4 vCPUs (AMD EPYC).", "Our DFT code, r²SCAN single point with band energies (14 atoms, 144 k-points, bands at 72 k-points): 9 s on 16 vCPUs (AMD EPYC).", "Our DFT code, r²SCAN single point with band energies (14 atoms, 144 k-points, bands at 18 k-points): 15 s on 4 vCPUs (AMD EPYC).", "Our DFT code, HSE06 single point with band energies (14 atoms, 98 k-points, bands at 1 k-point): 2.1 min on 16 vCPUs (AMD EPYC).", "Our DFT code, r²SCAN single point with band energies (14 atoms, 144 k-points, bands at 4 k-points): 12 s on 4 vCPUs (AMD EPYC).", "Our DFT code, r²SCAN DFPT permittivity and Born charges with their ground state (14 atoms, 36 k-points): 2.1 min on 16 vCPUs (AMD EPYC).", "Our DFT code, r²SCAN DFPT Γ-point phonons with their ground state (14 atoms, 36 k-points): 8.8 min on 16 vCPUs (AMD EPYC).", "pydefect, finite-size charge corrections, 36 runs: 2 to 4 s each on 4 vCPUs, summing to 96 s.", "Its runs, timed or not, include those on the perfect crystal, and any on an element, but not those behind its hull of competing phases."]}}